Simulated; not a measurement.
{"formula": "CrV2O6", "space_group": "Pc", "property": "magnetic ordering temperature, exchange couplings and magnons", "method": {"name": "r²SCAN+U (U = 1 eV on Cr and 1 eV on V) fit to collinear orders' energies, with a classical Monte Carlo", "program": "The DFT code and UppASD 6.0.2", "known_error": "On oxides and fluorides with a U it was mostly too low, and came within a quarter of the measured ordering temperature for 7 of 9 in our first test but only 1 of 11 in a second, where it gave 0.1 to 2 times the measured one, and it was far too high for a ferromagnetic iodide."}, "notes": ["The couplings are from the energies of collinear orders, with the relaxed crystal held. 23 runs were made, in cells of up to 36 atoms. The k-meshes have 60 to 100 points.", "The Curie–Weiss temperature is much rougher than an ordering temperature, and can have the wrong sign where couplings compete.", "A coupling's neighbours are the number of such pairs that an atom of its first site has, on average.", "With a U the couplings and magnons may still be too strong. Classical spins order too low, which can hide that in the temperature.", "An element's sites are numbered as they come in the structure.", "The remaining notes are on the crystal's structure and ground state.", "In our tests on oxides, the gap in r²SCAN with a U missed measured ones by 0.5 eV on average, and was about as often too wide as too narrow.", "r²SCAN+U can choose the wrong magnetic order, or give one to a crystal that really has none.", "With a U, an order of the d orbitals can distort a crystal far more than it really does."], "caution": "Some of these results are doubtful; see the notes after them.", "values": {"curie_temperature_K": 94, "mean_field_temperature_K": 180, "curie_weiss_temperature_K": 125, "model_keeps_the_order": true, "magnon_bandwidth_meV": 114, "spin_wave_stiffness_meV_Å2": 55, "exchange_stiffness_pJ_per_m": 0.98, "mean_spins_with_what_they_induce_μB": {"Cr": 3.0, "V1": 1.0}, "chief_couplings": [{"pair": "Cr–V1", "distance_Å": 3.34, "neighbours": 1, "J_meV": 12.3}, {"pair": "Cr–V1", "distance_Å": 3.38, "neighbours": 1, "J_meV": 21.2}, {"pair": "Cr–V1", "distance_Å": 3.68, "neighbours": 1, "J_meV": 4.8}, {"pair": "Cr–V1", "distance_Å": 3.71, "neighbours": 1, "J_meV": 2.2}, {"pair": "Cr–V1", "distance_Å": 5.25, "neighbours": 1, "J_meV": 2.2}, {"pair": "Cr–Cr", "distance_Å": 4.53, "neighbours": 2, "J_meV": 3.8}]}, "structure": {"cell": {"a": 4.529, "b": 4.522, "c": 9.808, "beta": 117.08}, "sites": [["Cr", "2a", 0, 0.2366, 0], ["V", "2a", 0.3284, 0.2049, 0.3316], ["V", "2a", 0.6534, 0.3012, 0.6601], ["O", "2a", 0.03, 0.047, 0.8288], ["O", "2a", 0.3158, 0.4525, 0.505], ["O", "2a", 0.3685, 0.0441, 0.1683], ["O", "2a", 0.6349, 0.4422, 0.8236], ["O", "2a", 0.6979, 0.0595, 0.5027], ["O", "2a", 0.9689, 0.449, 0.1673]], "relaxed_in": "r²SCAN+U (U = 1 eV on Cr and 1 eV on V)", "starting_structure": "a guess, made by putting other elements into another crystal's structure, and relaxing or resizing it with learned potentials"}, "ground_state": {"method": "r²SCAN+U", "program": "dft", "energy_above_hull_meV_per_atom": 30, "magnetic_order": "ferromagnetic"}, "notes_on_the_results": {"notes": ["They are fitted to E = −Σ J e·e over pairs of unit vectors, so a positive J favours parallel spins. There are 16 couplings, out to 5.5 Å, which take in those of longer bonds. Of the couplings, 10 are too small to tell from none, and taken as none. The fit has no separate term for one bond within that reach, at 5.38 Å, so its coupling is either missing or taken in by others. The fit misses the energies by 1.7 meV per spin, where those energies span 44 meV per spin. With only 7 of the couplings it misses by 2.0, so the others may be standing in for something else, and the results are rough.", "All of one atom's couplings add up to: Cr +50.2, V1 +42.7 meV.", "In the model this order is stable against every small turn, so no spiral, canting or other order lies lower.", "The magnons are from linear spin-wave theory without anisotropy. Their stiffness is the geometric mean of three principal values that run from 20 to 140 meV Å².", "With the same couplings, quantum spins that all had one S would have mean-field and Curie–Weiss temperatures (S + 1)/S times as large as these classical ones. But the model's moments differ in size, and if the real spins do too, no such factor holds.", "The remaining notes are on the crystal's structure and ground state.", "The crystal's relaxation began in space group P2_1/c with 18 atoms in the primitive cell, and didn't keep that symmetry."]}, "run_times": {"this_property": ["r²SCAN+U single point, 23 runs (spin-polarised): from 14 s (18 atoms, 100 k-points) to 80 s (36 atoms, 75 k-points) on 16 vCPUs (AMD EPYC), summing to 16 min.", "UppASD, classical Heisenberg Monte Carlo temperature scan with the model's ground state and spin waves (4 spins and 12 couplings per cell, supercells of some thousands of spins): 35 s on 16 vCPUs (AMD EPYC).", "Together these used 4.3 vCPU-hours."]}}